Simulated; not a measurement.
{"formula": "Tl2VF6", "space_group": "Immm", "property": "effective masses", "method": {"name": "r²SCAN+U without spin–orbit coupling or phonons, as the bare bands' conductivity masses, averaged over each edge's carriers at 300 K", "program": "The DFT code and BoltzTraP2 26.3.1"}, "notes": ["A carrier's mass is the harmonic mean over directions.", "The distance to the next band is the least at one k-point, among the states within 0.1 eV of the edge.", "A density-of-states mass is that of one band with both spins which would hold as many carriers.", "The moments are held in their order, which a real crystal may have lost at 300 K. Another order, even of nearly the same energy, can halve or double a heavy mass.", "These masses can depend strongly on the U, and with the same U two codes differed by a quarter in one of our tests. Real carriers in such a crystal may hop as small polarons, which are left out.", "Coordinates of k are in the reciprocal axes of the conventional cell.", "The remaining notes are on the crystal's structure and ground state.", "In our tests on five chlorides and bromides, the gap in r²SCAN with a U was up to 1.5 eV too narrow. We have tested no fluoride, whose gap may be several eV too narrow.", "r²SCAN+U can choose the wrong magnetic order, or give one to a crystal that really has none.", "A U can give moments to a compound with one d electron that really has none, as it does the metal SrVO₃, and VO₂, whose ions really pair.", "With a U, an order of the d orbitals can distort a crystal far more than it really does."], "caution": "Some of these results are doubtful; see the notes after them.", "structure": {"cell": {"a": 5.939, "b": 5.96, "c": 8.756}, "sites": [["Tl", "4i", 0, 0, 0.2511], ["V", "2b", 0, 0.5, 0.5], ["F", "4j", 0.5, 0, 0.2139], ["F", "8n", 0.2848, 0.2217, 0]], "relaxed_in": "r²SCAN+U (U = 1 eV on V)", "starting_structure": "a calculated one from the Materials Project"}, "values": {"electron_mass_mₑ": 8.3, "electron_masses_by_direction_mₑ": {"along b": 7.1, "along c": 8.4, "along a": 10}, "electron_density_of_states_mass_mₑ": 4.7, "effective_density_of_conduction_states_at_300_K_per_cm3": 2.5e+20, "conduction_bottom_at": "Γ", "distance_to_the_next_conduction_band_of_its_spin_eV": 0.01, "distance_to_the_conduction_bottom_of_the_other_spin_eV": 0.72, "hole_mass_mₑ": 8.5, "hole_masses_by_direction_mₑ": {"along a": 3.4, "along c": 32, "along b": 38}, "hole_density_of_states_mass_mₑ": 12, "effective_density_of_valence_states_at_300_K_per_cm3": 1.1e+21, "valence_top_at": "zone-boundary point k = (0.5, 0.5, 0.5)", "distance_to_the_next_valence_band_of_its_spin_eV": 1.46, "distance_to_the_valence_top_of_the_other_spin_eV": 1.45}, "ground_state": {"method": "r²SCAN+U", "program": "dft", "energy_above_hull_meV_per_atom": 15, "magnetic_order": "ferromagnetic", "kind_of_order_is_decided_in_this_method": false}, "notes_on_the_results": {"notes": ["The gap of these bands, 1.30 eV, is well under HSE06's, 3.03, but HSE06 can overstate the gaps of such compounds, so either may be the nearer.", "The remaining notes are on the crystal's structure and ground state.", "The crystal's structure is within 0.1 Å of space group I4/mmm.", "The crystal's relaxation began in space group Fm-3m with 9 atoms in the primitive cell, and didn't keep that symmetry.", "The crystal lies 15 meV per atom above another structure of this formula, one from OQMD in space group C2/m.", "The magnetic order is undecided, since the lowest states are too close to rank with confidence.", "The gap depends on the order: in r²SCAN+U and on the same k-points, another state, with opposed spins and no net moment, has a gap that is 0.08 eV wider."], "on_the_method": {"known_error": "We have no test on magnets or on bands as narrow as its electrons' and holes', whose masses depend strongly on the functional and the U, and whose real carriers often hop as small polarons."}}, "run_times": {"this_property": ["r²SCAN+U single point with band energies, 4 runs (9 atoms, 300 k-points, spin-polarised): from 10 s to 47 s (both of those: bands at 320 k-points) on 16 vCPUs, summing to 91 s.", "BoltzTraP2, band interpolation and Boltzmann transport (9 atoms, 3 bands, 291 irreducible k-points): 5 s on 4 vCPUs (Intel Xeon).", "Together these used 25 vCPU-minutes."]}}